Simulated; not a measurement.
{"material": "amorphous Sc₀.₇Tb₀.₃O₁.₅ on SiGe", "family": "amorphous insulators on silicon, germanium and other cubic channels", "design": {"channel": "SiGe", "host": "Sc", "guest": "Tb", "share": 0.3, "nitrogen": 0}, "what": "one cell of amorphous Sc₀.₇Tb₀.₃O₁.₅", "formula": "Sc28Tb12O60", "method": "Quenched from the melt with the learned potential PET-MAD, which also gave the vibrations, and relaxed with its cell in r²SCAN (our DFT code). The gap with vibrations is from one snapshot, so its difference from the gap at rest is noisy. A gap is at Γ. It passes over one filled level for every 20 anions, and up to as many empty ones that are spread over fewer than ten atoms. Our DFT code is version 0.2.0, and VASP is version 6.6.1, in our patched build r10. PET-MAD gives forces in two ways, as the gradient of its energy and by a quicker direct prediction, which needn't agree with it. This cell was quenched with the gradient, and the glasses in the method's own check against measurements with the direct forces. The optical permittivity is from r²SCAN in VASP.", "check_against_measurements": {"summary": "This method failed its check, against internal photoemission from one group on 12 channels and photoemission from seven groups on silicon. Between channels, a change in the insulator's conduction edge over the channel's valence edge was 0.68 eV off (root mean square), where 0.5 was allowed and predicting no change gives 0.70. A change of insulator was 0.69 eV off for electrons, against 0.64, and 0.87 for holes, against 0.92. Without silica, both were about twice as far off as predicting no change. Against internal photoemission, the conduction edges of insulators other than silica lay 0.5 eV too low on silicon, on average, and 0.5 eV too high on germanium. Barriers for holes were 0.7 eV too high on average, and Al₂O₃'s and HfO₂'s on silicon 0.9 to 2.3 eV too high. Nine of the alloy channels weren't compared, SiGe among them. The channel's gap, which the barrier for electrons subtracts, is unchecked, as are the density, the permittivity and the bonds.", "properties": {}}, "known_limit": "Where our DFT code holds a lanthanide's 4f shell in the core, it uses pslibrary's PAW files with an added f projector. That projector was set by agreement with VASP, so a repeat in VASP isn't wholly independent.", "caveats": ["The learned potential treated Tb as Y. DFT has Tb with its 4f shell in the core, so the edges leave out any 4f levels.", "By our own rule, a cell is partly crystallised if its cations' strongest Bragg peak is over half a perfect crystal's. Glassy ones have 0.15 to 0.4 of it, and some lie between.", "The hybrid's gaps of these glasses can miss those of real films by about 2 eV either way. Silica's is 9.9 eV against a measured 8.9 (Afanas'ev and Stesmans, 2000)."], "quench_ps": 13.8, "partly_crystallised": false, "density_g_cm3": 5.071, "optical_permittivity_zz": 4.049, "gap_ev": {"r2scan": 4.238, "hse06": 5.338, "dielectric_dependent_pbe0": 6.055, "dielectric_dependent_pbe0_with_vibrations": 5.662}, "cations": {"Sc": {"anions_around": 5.643, "median_bond_angstrom": 2.101}, "Tb": {"anions_around": 6.667, "median_bond_angstrom": 2.316}}, "largest_force_left_ev_angstrom": 0.051, "structure_from_learned_potential": {"lattice_angstrom": [[11.033, 0.0, 0.0], [0.0, 11.033, 0.0], [0.0, 0.0, 11.033]], "sites_fractional": [["O", 0.6596, 0.222, 0.8482], ["Tb", 0.5677, 0.947, 0.4812], ["O", 0.6869, 0.2891, 0.6164], ["O", 0.0649, 0.9059, 0.9778], ["Sc", 0.6999, 0.6395, 0.7304], ["Tb", 0.2864, 0.0872, 0.517], ["O", 0.1853, 0.0422, 0.3064], ["Sc", 0.1858, 0.9972, 0.8705], ["O", 0.9046, 0.0586, 0.388], ["O", 0.9416, 0.2725, 0.612], ["Sc", 0.3652, 0.7993, 0.0354], ["O", 0.0131, 0.7733, 0.4854], ["Tb", 0.0575, 0.2541, 0.4095], ["O", 0.4362, 0.6366, 0.1453], ["O", 0.3298, 0.764, 0.6888], ["Sc", 0.5392, 0.2557, 0.98], ["Sc", 0.1531, 0.5795, 0.8546], ["Sc", 0.2632, 0.2806, 0.1535], ["O", 0.4228, 0.0425, 0.3691], ["Sc", 0.0154, 0.0998, 0.6762], ["O", 0.8969, 0.6008, 0.3695], ["O", 0.86, 0.0921, 0.7736], ["Tb", 0.0916, 0.0374, 0.1363], ["Sc", 0.5479, 0.173, 0.7012], ["O", 0.2502, 0.265, 0.4542], ["O", 0.5375, 0.4428, 0.9603], ["O", 0.8727, 0.2829, 0.9503], ["O", 0.5244, 0.7585, 0.9331], ["O", 0.8935, 0.0965, 0.1122], ["Tb", 0.9687, 0.479, 0.644], ["Tb", 0.5038, 0.4347, 0.2686], ["O", 0.659, 0.072, 0.3264], ["Sc", 0.4487, 0.4315, 0.7861], ["O", 0.7915, 0.9185, 0.9134], ["O", 0.172, 0.1411, 0.7495], ["O", 0.6511, 0.5563, 0.2011], ["O", 0.0902, 0.2481, 0.2025], ["O", 0.2381, 0.407, 0.0272], ["O", 0.6565, 0.3723, 0.3801], ["Tb", 0.5807, 0.7404, 0.2598], ["Sc", 0.8067, 0.2823, 0.7559], ["Sc", 0.3178, 0.9006, 0.3105], ["Sc", 0.4519, 0.8825, 0.7601], ["O", 0.4695, 0.525, 0.4496], ["O", 0.8795, 0.3092, 0.3161], ["O", 0.634, 0.0898, 0.0581], ["Tb", 0.2056, 0.295, 0.8634], ["O", 0.2329, 0.8557, 0.1537], ["Sc", 0.9258, 0.2824, 0.1349], ["Sc", 0.2704, 0.5534, 0.1351], ["O", 0.2422, 0.6356, 0.5027], ["O", 0.7183, 0.8242, 0.3919], ["O", 0.088, 0.0861, 0.5202], ["O", 0.203, 0.1429, 0.0038], ["O", 0.8128, 0.4644, 0.7672], ["O", 0.0466, 0.4312, 0.8335], ["O", 0.9948, 0.874, 0.231], ["Sc", 0.7972, 0.1093, 0.9539], ["Sc", 0.8316, 0.7251, 0.4919], ["O", 0.0012, 0.6479, 0.9626], ["O", 0.1311, 0.6259, 0.223], ["O", 0.5388, 0.5594, 0.6895], ["Sc", 0.1656, 0.7777, 0.6113], ["O", 0.4525, 0.7929, 0.404], ["O", 0.5862, 0.9918, 0.8229], ["Tb", 0.8095, 0.9544, 0.2413], ["O", 0.0838, 0.451, 0.4803], ["Sc", 0.0533, 0.9444, 0.4046], ["Tb", 0.7618, 0.1969, 0.4476], ["O", 0.7568, 0.5726, 0.5656], ["Tb", 0.9491, 0.8022, 0.8433], ["O", 0.5739, 0.8038, 0.6378], ["O", 0.0613, 0.6545, 0.7176], ["O", 0.4591, 0.3338, 0.6258], ["Sc", 0.6239, 0.9049, 0.9944], ["O", 0.3396, 0.9219, 0.902], ["O", 0.2379, 0.6716, 0.9909], ["Sc", 0.8019, 0.4769, 0.2852], ["O", 0.2264, 0.8909, 0.4745], ["Sc", 0.6074, 0.4406, 0.5498], ["O", 0.6835, 0.06, 0.592], ["O", 0.4578, 0.2492, 0.1569], ["O", 0.7466, 0.6261, 0.9134], ["O", 0.079, 0.9163, 0.7292], ["O", 0.4162, 0.2536, 0.8515], ["Sc", 0.0819, 0.6166, 0.3934], ["Sc", 0.7331, 0.9504, 0.729], ["Sc", 0.0825, 0.7568, 0.1038], ["Sc", 0.5216, 0.0812, 0.2133], ["O", 0.4367, 0.0328, 0.636], ["Sc", 0.8872, 0.4948, 0.9403], ["O", 0.307, 0.4237, 0.2605], ["O", 0.276, 0.4647, 0.752], ["O", 0.8164, 0.786, 0.6856], ["O", 0.7042, 0.8195, 0.1323], ["Tb", 0.2935, 0.4367, 0.524], ["Sc", 0.6012, 0.6036, 0.016], ["O", 0.8745, 0.4568, 0.1194], ["Sc", 0.4311, 0.6881, 0.5551], ["O", 0.474, 0.906, 0.1606]]}, "structure_after_r2scan": {"lattice_angstrom": [[11.356, 0.114, -0.032], [0.114, 10.886, 0.044], [-0.032, 0.044, 10.931]], "sites_fractional": [["O", 0.6581, 0.2269, 0.848], ["Tb", 0.5674, 0.9494, 0.4823], ["O", 0.6791, 0.297, 0.6168], ["O", 0.0653, 0.9036, 0.9758], ["Sc", 0.6907, 0.6491, 0.7199], ["Tb", 0.284, 0.0857, 0.5124], ["O", 0.1855, 0.0404, 0.3043], ["Sc", 0.1853, 0.9942, 0.8701], ["O", 0.9069, 0.0586, 0.391], ["O", 0.935, 0.2699, 0.606], ["Sc", 0.3664, 0.7966, 0.0371], ["O", 0.0175, 0.7722, 0.4864], ["Tb", 0.0459, 0.2505, 0.4077], ["O", 0.4395, 0.6316, 0.1455], ["O", 0.3337, 0.7735, 0.6822], ["Sc", 0.5361, 0.253, 0.9796], ["Sc", 0.1536, 0.5787, 0.8655], ["Sc", 0.2648, 0.2739, 0.206], ["O", 0.4207, 0.0447, 0.3656], ["Sc", 0.0143, 0.1004, 0.6788], ["O", 0.903, 0.5897, 0.3836], ["O", 0.8577, 0.0935, 0.7722], ["Tb", 0.0871, 0.0386, 0.1342], ["Sc", 0.5464, 0.1735, 0.701], ["O", 0.2464, 0.2546, 0.4078], ["O", 0.5315, 0.4404, 0.9623], ["O", 0.8622, 0.2916, 0.9459], ["O", 0.5244, 0.7612, 0.9337], ["O", 0.8906, 0.0986, 0.1083], ["Tb", 0.9986, 0.4645, 0.6575], ["Tb", 0.5133, 0.4366, 0.2531], ["O", 0.658, 0.0715, 0.3299], ["Sc", 0.4444, 0.4321, 0.7815], ["O", 0.7858, 0.9172, 0.9109], ["O", 0.1629, 0.1486, 0.7552], ["O", 0.6572, 0.56, 0.1934], ["O", 0.0847, 0.2487, 0.1998], ["O", 0.2452, 0.3929, 0.0588], ["O", 0.659, 0.3748, 0.3738], ["Tb", 0.5818, 0.7398, 0.2628], ["Sc", 0.8012, 0.2885, 0.75], ["Sc", 0.3185, 0.9011, 0.3078], ["Sc", 0.4532, 0.8856, 0.762], ["O", 0.4748, 0.5325, 0.4353], ["O", 0.8748, 0.3078, 0.3112], ["O", 0.6337, 0.091, 0.06], ["Tb", 0.218, 0.291, 0.8849], ["O", 0.2344, 0.8514, 0.1548], ["Sc", 0.9244, 0.2856, 0.1311], ["Sc", 0.2738, 0.5501, 0.1426], ["O", 0.2463, 0.6304, 0.5043], ["O", 0.7201, 0.8255, 0.3927], ["O", 0.0908, 0.0867, 0.522], ["O", 0.204, 0.1256, 0.0038], ["O", 0.831, 0.4718, 0.7504], ["O", 0.0554, 0.425, 0.8498], ["O", 0.9958, 0.8716, 0.2315], ["Sc", 0.7922, 0.1136, 0.9503], ["Sc", 0.833, 0.7249, 0.4934], ["O", 0.9992, 0.65, 0.9641], ["O", 0.1315, 0.6202, 0.2268], ["O", 0.5316, 0.5627, 0.6868], ["Sc", 0.1688, 0.7762, 0.6133], ["O", 0.4533, 0.796, 0.4087], ["O", 0.5822, 0.9995, 0.8243], ["Tb", 0.8106, 0.9551, 0.2413], ["O", 0.0958, 0.4412, 0.4804], ["Sc", 0.0557, 0.9418, 0.4041], ["Tb", 0.7597, 0.1991, 0.4492], ["O", 0.7243, 0.5894, 0.5485], ["Tb", 0.9505, 0.8056, 0.8388], ["O", 0.5862, 0.8111, 0.6523], ["O", 0.0705, 0.6532, 0.7208], ["O", 0.4484, 0.3357, 0.6139], ["Sc", 0.6228, 0.9072, 0.9946], ["O", 0.3378, 0.917, 0.8998], ["O", 0.2372, 0.6694, 0.9983], ["Sc", 0.8027, 0.48, 0.2853], ["O", 0.2269, 0.8888, 0.4725], ["Sc", 0.6031, 0.4494, 0.5415], ["O", 0.6785, 0.0653, 0.595], ["O", 0.4556, 0.248, 0.1621], ["O", 0.739, 0.6175, 0.9057], ["O", 0.0796, 0.9167, 0.7259], ["O", 0.4194, 0.2497, 0.8469], ["Sc", 0.0807, 0.6135, 0.3972], ["Sc", 0.7263, 0.9475, 0.7292], ["Sc", 0.0854, 0.7545, 0.1043], ["Sc", 0.523, 0.0797, 0.2145], ["O", 0.4375, 0.0345, 0.6327], ["Sc", 0.8852, 0.4982, 0.9378], ["O", 0.3198, 0.4333, 0.2819], ["O", 0.278, 0.4693, 0.7783], ["O", 0.8196, 0.785, 0.6802], ["O", 0.7013, 0.8235, 0.1354], ["Tb", 0.303, 0.4286, 0.488], ["Sc", 0.5997, 0.6022, 0.0106], ["O", 0.8764, 0.4635, 0.1195], ["Sc", 0.4228, 0.6836, 0.5511], ["O", 0.4722, 0.9036, 0.1609]]}, "run_times": ["r²SCAN and HSE06 on the channel's crystal in our DFT code (8 atoms): 40 s on 16 vCPUs (AMD EPYC).", "melt and quench of the insulator on the channel with PET-MAD, 10 runs (229 atoms): 654 to 1,283 s each on 16 vCPUs (AMD EPYC, Intel Xeon).", "r²SCAN relaxation of the stack in our DFT code, 10 runs (229 atoms): 220 to 817 s each on 16 vCPUs (AMD EPYC, Intel Xeon).", "melt, quench and vibrations of the glass with PET-MAD, on its energy's gradient, 6 runs (100 atoms): 3,199 to 3,468 s each on 4 vCPUs (AMD EPYC).", "r²SCAN relaxation of the glass in our DFT code, 6 runs (100 atoms): 87 to 298 s each on 16 vCPUs (AMD EPYC).", "levels of the glass in our DFT code, once with HSE06 and twice with dielectric-dependent PBE0, 6 runs (100 atoms): 228 to 410 s each on 16 vCPUs (AMD EPYC, Intel Xeon)."]}